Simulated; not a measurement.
{"formula": "La6RhCl11", "space_group": "C2/m", "property": "spin–orbit splittings at the band edges", "method": {"name": "r²SCAN with spin–orbit coupling", "program": "dft", "known_error": "In our tests on 11 semiconductors with no atom heavier than tellurium, r²SCAN's split-off energies were typically 5% under the measured ones (in Carrier and Wei, arXiv:cond-mat/0403409), while its gaps are usually too narrow, and its spin splittings have had only one test against measurement (Sakano et al., arXiv:1205.3005)."}, "notes": ["The bands, and so the gap, were made self-consistent with spin–orbit coupling, with no atom moved.", "The crystal has an inversion, which with time reversal keeps every level twofold, so no band's spins are split.", "Coordinates of k are in the reciprocal axes of the conventional cell."], "caution": "The crystal's structure or ground state is in some doubt; see the notes after the results.", "structure": {"cell": {"a": 10.44, "b": 12.926, "c": 7.434, "beta": 95.22}, "sites": [["La", "4i", 0.1911, 0, 0.235], ["La", "8j", 0.141, 0.1573, 0.7665], ["Rh", "2a", 0, 0, 0], ["Cl", "2c", 0, 0, 0.5], ["Cl", "4i", 0.311, 0, 0.632], ["Cl", "8j", 0.1224, 0.2188, 0.362], ["Cl", "8j", 0.151, 0.3564, 0.944]], "relaxed_in": "r²SCAN+rVV10", "starting_structure": "a guess, made by putting other elements into another crystal's structure, and relaxing or resizing it with learned potentials"}, "values": {"r²SCAN_gap_without_the_coupling_eV": 0.8, "r²SCAN_gap_with_the_coupling_eV": 0.8, "valence_top_at": "near k = (0, 0.04, 0.5)", "conduction_bottom_at": "near k = (0.44, 0, 0.22)", "valence_spin_splitting_meV": 0, "valence_spin_splitting_coefficient_α_eV_Å": 0, "conduction_spin_splitting_meV": 0, "conduction_spin_splitting_coefficient_α_eV_Å": 0}, "ground_state": {"method": "r²SCAN+rVV10", "program": "dft", "energy_above_hull_meV_per_atom": 0, "magnetic_order": "none"}, "notes_on_the_results": {"notes": ["Without the coupling, neither edge is a threefold level that lies clear of the other bands, so no split-off energy is given.", "The remaining notes are on the crystal's structure and ground state.", "In our tests on compounds of Rh, Ir, Pd, Pt or Au with oxygen or a halogen, so narrow a gap in r²SCAN+rVV10 was typically 45 to 65% narrower than HSE06's, which may itself be too wide."]}, "run_times": {"this_property": ["r²SCAN single point (18 atoms, 24 k-points): 15 s on 4 vCPUs (Intel Xeon).", "r²SCAN single point (18 atoms, 80 k-points): 7 s on 16 vCPUs (AMD EPYC).", "r²SCAN single point with band energies, 2 runs (18 atoms, 48 k-points): 25 s (bands at 102 k-points) and 45 s (bands at 70 k-points) on 16 vCPUs (Intel Xeon).", "r²SCAN+SOC single point with band energies (18 atoms, 36 k-points, with a search for the band edges over many further k-points): 48 s on 16 vCPUs (Intel Xeon).", "Together these used 34 vCPU-minutes."]}}